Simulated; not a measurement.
{"formula": "RbBa(BF4)F2", "space_group": "P1", "property": "refractive index and optical absorption", "method": {"name": "r²SCAN by independent particles, moved to HSE06's gap, without excitons, local fields, phonons or spin–orbit coupling", "program": "dft", "known_error": "In our tests on 54 crystals with direct gaps over 1.2 eV, it missed the refractive index measured below the gap by 3% on average, while Abbe numbers were about a quarter too high, and absorption near the edge was often only half the measured."}, "notes": ["The onsets rest on HSE06's gap, which is too narrow in such halides, and leave out excitons, which lower a real edge and so take back part of that error. In our tests on five, that gap lay from 1.5 eV under the measured edge of absorption to 0.3 above it.", "The remaining notes are on the crystal's structure and ground state.", "The gap of a halide in r²SCAN is typically 25 to 35% too narrow, by our tests."], "caution": "The crystal's structure or ground state is in some doubt; see the notes after the results.", "values": {"refractive_index_at_long_wavelengths": 1.44, "electronic_permittivity": 2.07, "refractive_index_at_589_nm": 1.44, "refractive_index_at_589_nm_by_polarisation": {"nearly perpendicular to the ab plane": 1.44, "at 41° from b": 1.45, "at 40° from a": 1.45}, "birefringence_at_long_wavelengths": 0.012, "birefringence_at_589_nm": 0.013, "abbe_number": 110, "onset_of_direct_absorption_at_1_per_μm_eV": 8.69, "onset_above_band_gap_eV": 0.18, "onset_of_direct_absorption_at_10_per_μm_eV": 9.86, "direct_absorption_at_589_nm_per_μm": 0, "efficiency_of_an_ideal_solar_cell_0.5_μm_thick_by_direct_absorption_percent": 0.0}, "structure": {"cell": {"a": 4.572, "b": 4.49, "c": 7.722, "alpha": 105.84, "beta": 106.56, "gamma": 91.04}, "sites": [["Rb", "1a", 0, 0, 0], ["Ba", "1a", 0.3163, 0.3163, 0.6161], ["B", "1a", 0.6939, 0.5978, 0.3032], ["F", "1a", 0.3851, 0.898, 0.781], ["F", "1a", 0.6771, 0.2893, 0.3157], ["F", "1a", 0.5017, 0.608, 0.1306], ["F", "1a", 0.6164, 0.7902, 0.4552], ["F", "1a", 0.889, 0.3966, 0.7713], ["F", "1a", 1.0008, 0.6861, 0.3199]], "relaxed_in": "r²SCAN", "starting_structure": "a calculated one from the Alexandria database"}, "ground_state": {"method": "r²SCAN", "program": "dft", "energy_above_hull_meV_per_atom": 66, "magnetic_order": "none"}, "notes_on_the_results": {"notes": ["Every transition is moved up by 1.25 eV, which makes the least direct gap 8.60 eV, as in HSE06. The band gap in HSE06 is 8.50 eV, and without phonons nothing is absorbed between the two.", "The transition across r²SCAN's least direct gap, at Γ, is weak: its Kane energy 2|p|²/m is 0.74 eV, as a mean over polarisations. The first transition at that point whose mean Kane energy is 1 eV or more lies 2.37 eV higher.", "Some polarisation reaches 1 per μm at 8.63 eV, and at 9.14 eV all of them do, a spread of 0.51 eV. The first polarisation lies at 32° from a and the last perpendicular to the ab plane, 89° apart.", "Up to 16 eV, the mean ε₂, smoothed by 0.1 eV, has peaks of 0.44 at 9.9 eV, 2.2 at 12.1 eV, 1.8 at 13.1 eV and 1.3 at 14.6 eV.", "The remaining notes are on the crystal's structure and ground state.", "The crystal's relaxation moved far from the starting structure."]}, "run_times": {"this_property": ["HSE06 single point with band energies (9 atoms, 48 k-points, bands at 4 k-points): 20 s on 16 vCPUs (Intel Xeon).", "r²SCAN single point with independent-particle optics (9 atoms, 144 k-points, 72 bands, k·p interpolation between the k-points): 97 s on 4 vCPUs (Intel Xeon).", "r²SCAN single point with independent-particle optics (9 atoms, 144 k-points, 1 k-point for the optics, 28 empty bands): 51 s on 4 vCPUs (Intel Xeon).", "Together these used 15 vCPU-minutes."]}}